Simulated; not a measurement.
{"formula": "HfZrZn2Al", "space_group": "Amm2", "property": "optical response and colour of a metal", "method": {"name": "r²SCAN", "program": "dft", "known_error": "In our tests on 21 metals, its reflectance near 633 nm missed the measured one by 4 percentage points in the median, but by 19 to 28 in copper, TiN and AuAl₂, and in an earlier test by 38 in VN."}, "notes": ["The spectrum is that of independent particles, without local fields or spin–orbit coupling. The free electrons' damping isn't calculated, but taken as 0.1 eV. The transitions between bands are smeared by 0.1 eV, and their lifetimes, which would smooth peaks and dips, are left out.", "A reflectance is a flat surface's at normal incidence, and the colour is that of its mirror reflection in daylight. They and ε are means over polarisations. The film is free-standing and has that mean ε, and the sunlight is AM1.5G. The sphere is far smaller than the wavelength, and a value for a range is a mean over photon energy.", "The lowest plasmon is taken as the first energy at which ε₁ rises through zero with an ε₂ under 2, or under 5 if that zero is sharp. The strongest peak of energy loss can lie far higher. Over 8 eV ε₁ often grazes zero, so the plasmon can be many eV wide, and another zero could have counted. Its energy hasn't been tested against measurement."], "structure": {"cell": {"a": 3.122, "b": 4.243, "c": 13.227}, "sites": [["Hf", "2a", 0, 0, 0], ["Zr", "2a", 0, 0, 0.2336], ["Zn", "2b", 0.5, 0, 0.4185], ["Zn", "2b", 0.5, 0, 0.8179], ["Al", "2b", 0.5, 0, 0.6161]], "relaxed_in": "r²SCAN", "starting_structure": "a calculated one from the Open Quantum Materials Database"}, "values": {"unscreened_plasma_energy_of_free_electrons_eV": 3.3, "least_unscreened_plasma_energy_over_polarisations_eV": 2.74, "polarisation_of_plasmon_and_onset": "along a", "lowest_plasmon_eV": 15.95, "interband_onset_eV": null, "reflectance_percent": {"450 nm": 52, "550 nm": 50, "633 nm": 54, "650 nm": 55}, "permittivity_at_633_nm": {"ε1": -0.72, "ε2": 19}, "interband_ε2": {"0.5 eV": 51, "0.75 eV": 49, "1 eV": 42, "1.25 eV": 28, "1.5 eV": 23, "2 eV": 18, "3 eV": 14, "5 eV": 11}, "plasmonic_quality_−ε1/ε2_at_633_nm": 0.04, "colour_CIELAB": {"L*": 76, "a*": 3, "b*": -1, "C*": 3}, "sunlight_absorbed_by_an_opaque_piece_percent": 43, "daylight_through_a_10_nm_film_percent": 25, "width_of_hyperbolic_range_eV": 0.0, "absorption_of_a_small_sphere_in_water_um2_per_um3": {"400 to 700 nm": 15, "700 to 1350 nm": 5.3}, "mean_interband_ε2_from_800_to_2500_nm": 38}, "ground_state": {"method": "r²SCAN", "program": "dft", "energy_above_hull_meV_per_atom": 36, "magnetic_order": "none"}, "notes_on_the_results": {"notes": ["The free electrons' plasma energy is 3.30 eV (4.1 along a, 2.9 along b and 2.7 along c). The plasmon is given for light polarised along a, where the crystal conducts best. That polarisation's ε₁ first rises through zero at 0.89 eV, but with an ε₂ of 42 that is too damped to count as a plasmon. The lowest zero that is sharp, or has little loss, is the plasmon at 15.95 eV.", "For light polarised along a, the ε₂ of the transitions between bands is already over 1 at 0.3 eV, the lowest energy that is looked at, so no onset is given. A clear window, in which it stays under 1 just above the plasmon, is looked for only where the plasmon lies under 5 eV.", "At 633 nm, by axis, ε is −4.4 + 19i along a, 2.5 + 18i along b and −0.32 + 21i along c. Depending on the polarisation, it reflects 58% along a, 50% along b and 55% along c, a contrast of 8 points.", "The absorption of a small sphere of it in water has no strong, clear peak between 0.5 and 5 eV, but rises to 48 μm² per μm³ by 5 eV. The sphere's plasmon needs ε₁ near −3.5 and a small ε₂.", "From 1.64 eV to 2.34 eV, ε₁ is negative for one polarisation and positive for another, and that is the widest of several such stretches. But to count as hyperbolic it has to be larger in size than ε₂ in both, and no such range is 0.05 eV wide. Within that stretch it comes nearest at 1.85 eV, where ε is −3.8 + 22i along a, 3.1 + 18i along b and −0.38 + 24i along c."]}, "run_times": {"this_property": ["r²SCAN single point with independent-particle optics (5 atoms, 640 k-points, 160-point k-mesh for the optics, 70 bands, k·p interpolation between the k-points): 50 s on 4 vCPUs (AMD EPYC)."]}}